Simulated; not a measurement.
{"formula": "Sr2Pd4Ge3P", "space_group": "P-4m2", "property": "relaxed structure and formation energy", "method": {"name": "r²SCAN", "program": "dft", "known_error": "On alloys and other crystals with few anions or none in our tests, it missed measured formation enthalpies by 0.05 eV per atom and volumes by 1.5% on average. Its competing phases and elements may have used any of our builds. Put on one zero, their energies agreed within 0.13 meV per atom in nine of ten, but about one magnetic run in fifty ended in another state."}, "notes": ["A learned potential took the relaxation's first steps, and DFT finished it. No distortion of lower symmetry was looked for, except any that an order of spins or orbitals brings, so the crystal may be unstable against one.", "The hull is built from a list of measured and predicted phases of these elements, in the same method. Most of those were relaxed by a learned potential and then loosely by DFT, which in a few left the potential's cell as it was.", "In our tests the cohesive energies of 22 transition metals missed by 0.4 eV per atom on average, and a compound carries its elements' errors in proportion.", "The states at the Fermi level are averaged over about 0.1 eV.", "A label such as Pd1 counts that element's sites, in the structure's order.", "Our list of phases has no other structure of this formula, so none was compared."], "values": {"formation_energy_eV_per_atom": -0.736, "energy_above_hull_meV_per_atom": 50, "cohesive_energy_eV_per_atom": 4.24, "band_gap_eV": 0.0, "states_at_fermi_level_per_eV_per_atom": 0.41, "unenhanced_sommerfeld_coefficient_mJ_per_K2_per_mol_of_atoms": 0.97, "density_g_per_cm3": 7.23, "volume_Å3_per_atom": 19.51, "magnetic_order": "none", "dimensions_of_bonding": 3, "is_polar": false, "nearest_neighbours_Å": {"Pd–Ge": 2.51, "Pd–P": 2.51, "Sr–Ge": 3.26}, "neighbours": {"Sr": "6 Ge (2 at 3.26 and 4 at 3.41 Å), 2 P at 3.26 Å and 9 Pd (4 at 3.36, 4 at 3.39 and 1 at 3.58 Å) [1 more Ge at 3.79 Å]", "Pd1 and Pd2": "4 Ge at 2.53 Å, 4 Pd at 3.13 Å and 4 Sr at 3.39 Å", "Pd3": "3 Ge (2 at 2.51 and 1 at 2.57 Å), 2 P at 2.51 Å and 5 Sr (4 at 3.36 and 1 at 3.58 Å)", "Ge1": "4 Pd at 2.51 Å and 4 Sr at 3.26 Å", "Ge2": "5 Pd (4 at 2.53 and 1 at 2.57 Å) and 4 Sr at 3.41 Å [1 more Sr at 3.79 Å]", "P": "4 Pd at 2.51 Å and 4 Sr at 3.26 Å"}, "shortest_distances_of_other_pairs_Å": {"Ge–Ge": 3.97}, "lowest_mixture_of_other_formulas": [{"formula": "SrPd2Ge2", "space_group": "I4/mmm", "share_of_atoms": 0.583, "formation_energy_eV_per_atom": -0.731, "structure_is_from": "the Materials Project"}, {"formula": "Sr5Pd6P6", "space_group": "Pmma", "share_of_atoms": 0.283, "formation_energy_eV_per_atom": -1.072, "structure_is_by_analogy": true}, {"formula": "PdGe", "space_group": "Pnma", "share_of_atoms": 0.133, "formation_energy_eV_per_atom": -0.418, "structure_is_from": "the Materials Project"}], "energy_above_that_mixture_meV_per_atom": 50}, "structure": {"cell": {"a": 4.432, "c": 9.934}, "sites": [["Sr", "2g", 0, 0.5, 0.2587], ["Pd", "1a", 0, 0, 0], ["Pd", "1b", 0.5, 0.5, 0], ["Pd", "2g", 0, 0.5, 0.6186], ["Ge", "1c", 0.5, 0.5, 0.5], ["Ge", "2g", 0, 0.5, 0.8773], ["P", "1d", 0, 0, 0.5]], "relaxed_in": "r²SCAN", "before_relaxation": {"source": "a calculated one from the Alexandria database", "space_group": "P-4m2", "cell": {"a": 4.44, "c": 10.113}, "sites": [["Sr", "2g", 0, 0.5, 0.2581], ["Pd", "1a", 0, 0, 0], ["Pd", "1b", 0.5, 0.5, 0], ["Pd", "2g", 0, 0.5, 0.6209], ["Ge", "1c", 0.5, 0.5, 0.5], ["Ge", "2g", 0, 0.5, 0.8759], ["P", "1d", 0, 0, 0.5]]}}, "notes_on_the_results": {"notes": ["The formation energy is relative to fcc Sr (ferromagnetic in r²SCAN, unlike the real metal; the moments lower that metal by about 8 meV per Sr atom), fcc Pd (ferromagnetic in r²SCAN, unlike the real metal; the moments lower that metal by about 10 meV per Pd atom), diamond Ge and black P (measured enthalpies usually start from red P or else from white P, which lies higher).", "No lower state came from starting with parallel spins."]}, "run_times": {"relaxation_and_ground_state": ["The learned potential PET-MAD, first guess at the structure, which DFT may not use (10 atoms): 13 s on 4 vCPUs (AMD EPYC).", "r²SCAN single point, 5 runs (10 atoms): from 13 s (192 k-points, light settings) to 30 s (486 k-points) on 4 vCPUs (AMD EPYC), summing to 99 s.", "r²SCAN relaxation (10 atoms, 196 k-points, 4 steps): 26 s on 4 vCPUs (AMD EPYC).", "r²SCAN single point with band energies (10 atoms, 256 k-points, bands at 126 k-points): 16 s on 16 vCPUs (AMD EPYC).", "Together these used 13 vCPU-minutes."]}}